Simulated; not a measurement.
{"formula": "NaSbS2", "space_group": "C2/m", "property": "relaxed structure and formation energy", "method": {"name": "r²SCAN", "program": "dft", "known_error": "On compounds other than oxides and halides in our tests, it missed measured formation enthalpies by 0.06 eV per atom and volumes by 1.6% on average. Its competing phases and elements may have used one too. Put on one zero, their energies agreed within 0.13 meV per atom in nine of ten, but about one magnetic run in fifty ended in another state."}, "notes": ["A learned potential took the relaxation's first steps, and DFT finished it. No distortion of lower symmetry was looked for, except any that an order of spins or orbitals brings, so the crystal may be unstable against one.", "The values with spin–orbit coupling rest on a further run, with no atom moved. All the others leave it out.", "The hull is built from a list of measured and predicted phases of these elements, in the same method. Most of those were relaxed by a learned potential and then loosely by DFT, which in a few left the potential's cell as it was.", "A label such as S1 counts that element's sites, in the structure's order.", "The formation energy is relative to bcc Na, rhombohedral Sb and orthorhombic S₈.", "A real form can lie above another if it is made at high pressure or temperature. DFT can also misrank two forms, as r²SCAN puts rutile above anatase, and hcp Co above bcc."], "caution": "Some of these results are doubtful; see the notes after them.", "structure": {"cell": {"a": 12.773, "b": 5.571, "c": 5.897, "beta": 116.07}, "sites": [["Na", "4i", 0.1268, 0, 0.374], ["Sb", "4i", 0.3668, 0, 0.084], ["S", "4i", 0.1371, 0, 0.8767], ["S", "4i", 0.3786, 0, 0.6862]], "relaxed_in": "r²SCAN", "before_relaxation": {"source": "a calculated one from the Materials Project", "space_group": "C2/m", "cell": {"a": 12.869, "b": 5.588, "c": 5.942, "beta": 115.76}, "sites": [["Na", "4i", 0.1263, 0, 0.3646], ["Sb", "4i", 0.3686, 0, 0.0894], ["S", "4i", 0.1373, 0, 0.8676], ["S", "4i", 0.3817, 0, 0.6901]]}}, "values": {"formation_energy_eV_per_atom": -0.781, "energy_above_hull_meV_per_atom": 27, "cohesive_energy_eV_per_atom": 3.16, "band_gap_eV": 0.61, "gap_is_direct": true, "least_direct_gap_eV": 0.61, "density_g_per_cm3": 3.68, "volume_Å3_per_atom": 23.56, "magnetic_order": "none", "formation_energy_with_spin_orbit_eV_per_atom": -0.775, "band_gap_with_spin_orbit_eV": 0.59, "least_direct_gap_with_spin_orbit_eV": 0.59, "dimensions_of_bonding": 3, "is_polar": false, "nearest_neighbours_Å": {"Sb–S": 2.42, "Na–S": 2.81}, "neighbours": {"Na": "6 S at 2.81 to 3.03 Å [NaS₆ octahedron, angles 79 to 97°]", "Sb": "5 S at 2.42 to 2.92 Å [SbS₅ square pyramid; 1 more S at 3.49 Å]", "S1": "3 Sb (1 at 2.64 and 2 at 2.80 Å) and 3 Na (1 at 2.91, 1 at 2.99 and 1 at 3.03 Å)", "S2": "2 Sb at 2.42 and 2.92 Å and 3 Na (2 at 2.81 and 1 at 2.92 Å)"}, "shortest_distances_of_other_pairs_Å": {"Sb–Sb": 3.88, "Na–Sb": 3.91, "Na–Na": 3.97}, "lowest_mixture_of_other_formulas": [{"formula": "Na2Sb4S7", "space_group": "C2/c", "share_of_atoms": 0.65, "formation_energy_eV_per_atom": -0.592, "structure_is_by_analogy": true}, {"formula": "Na3SbS3", "space_group": "I-43m", "share_of_atoms": 0.35, "formation_energy_eV_per_atom": -1.052, "structure_is_by_analogy": true}], "energy_above_that_mixture_meV_per_atom": -28}, "measured": ["Measured on NaSbS2 (monoclinic, C2/c): band gap 1.73 eV (powder, 300 K, UV-Vis diffuse reflectance).", "Measured on NaSbS2 (β, NaCl type, high-temperature modification, Fm-3m): density 3.54 g/cm³ (directly measured, not X-ray density).", "Measured on NaSbS2 (β, NaCl type, high-temperature modification, Fm-3m): density 3.6 g/cm³ (X-ray density).", "Measured on NaSbS2 (C2/c): optical gap 1.73 eV (at room temperature, by diffuse reflectance, on a powder).", "Measured on NaSbS2 (alloy, Fm-3m): smallest direct gap 2.0 eV (film, optical absorption).", "Measured on NaSbS2 (P-1): volume 23.95 Å³/atom (diffraction)."], "notes_on_the_results": {"notes": ["With a gap as narrow as this crystal's, r²SCAN can put the wrong valley lowest, as it does in Ge.", "Through its 6 S, Na shares edges with 4 Na and 5 Sb, and corners with 4 Na (Na–S–Na 166 to 175°) and 5 Sb. Through its 5 S, Sb shares edges with 5 Na and 3 Sb, and corners with 5 Na and 2 Sb (Sb–S–Sb 169°).", "The crystal lies 27 meV per atom above another structure of this formula, one from the Materials Project in space group C2/c. That structure has a formation energy of −0.808 eV per atom and 24.4 Å³ per atom, and is listed with 8 atoms in its primitive cell. On its own mesh of k-points, that structure's gap is 1.3 eV in r²SCAN. The Materials Project or the COD lists a sample in that space group.", "The relaxed crystal is itself among the listed phases, one from the Materials Project, and the Materials Project or the COD lists a sample in its space group.", "No moments survive from a start with parallel spins.", "The band gap is direct, at a point near k = (0.95, 0.44, −0.51). Here k is in the reciprocal axes of the conventional cell.", "Without spin–orbit coupling, a narrow gap in r²SCAN of a compound of Sb, Te, Hg or Tl can be too wide as well as too narrow."]}, "run_times": {"relaxation_and_ground_state": ["r²SCAN single point, 3 runs (8 atoms): from 6 s (32 k-points) to 12 s (200 k-points) on 4 vCPUs (AMD EPYC), summing to 28 s.", "r²SCAN relaxation (8 atoms, 48 k-points, 9 steps): 19 s on 4 vCPUs (AMD EPYC).", "r²SCAN relaxation (8 atoms, 200 k-points, 7 steps): 12 s on 16 vCPUs (AMD EPYC).", "r²SCAN single point with band energies, 6 runs (8 atoms, 48 k-points): from 6 s (bands at 17 k-points) to 10 s (bands at 88 k-points) on 4 vCPUs (AMD EPYC), summing to 47 s.", "r²SCAN+SOC single point with band energies (8 atoms, 32 k-points, bands at 11 k-points): 12 s on 4 vCPUs (AMD EPYC).", "Together these used 10 vCPU-minutes."]}}